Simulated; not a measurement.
{"formula": "Fe(SCN)2", "space_group": "C2/m", "property": "effective masses", "method": {"name": "r²SCAN+rVV10 without spin–orbit coupling or phonons, as the bare bands' conductivity masses, averaged over each edge's carriers at 300 K", "program": "The DFT code and BoltzTraP2 26.3.1", "known_error": "We have no test on magnets or on bands as narrow as its electrons' and holes', whose masses depend strongly on the functional, and whose real carriers often hop as small polarons."}, "notes": ["The layers lie in the ab plane.", "A carrier's mass is the harmonic mean over directions.", "The distance to the next band is the least at one k-point, among the states within 0.1 eV of the edge.", "The masses are averaged over magnetic domains.", "The moments are held in their order, which a real crystal may have lost at 300 K. Another order, even of nearly the same energy, can halve or double a heavy mass.", "The remaining notes are on the crystal's structure and ground state.", "Without a U, the gap in r²SCAN+rVV10 of a compound with moments on an open d shell can be several times too narrow.", "r²SCAN+rVV10 can choose the wrong magnetic order, or give one to a crystal that really has none."], "caution": "Some of these results are doubtful; see the notes after them.", "values": {"electron_mass_mₑ": 3.7, "electron_masses_by_direction_mₑ": {"along a": 1.5, "along b": 9.6, "normal to the ab plane": 46}, "electron_mass_within_layers_mₑ": 2.5, "electron_density_of_states_mass_mₑ": 8.1, "effective_density_of_conduction_states_at_300_K_per_cm3": 5.8e+20, "distance_to_the_next_conduction_band_of_its_spin_eV": 0.17, "hole_mass_mₑ": 8.7, "hole_masses_by_direction_mₑ": {"along a": 3.8, "along b": 19, "normal to the ab plane": 37}, "hole_mass_within_layers_mₑ": 6.3, "hole_density_of_states_mass_mₑ": 11, "effective_density_of_valence_states_at_300_K_per_cm3": 9.6e+20, "distance_to_the_next_valence_band_of_its_spin_eV": 0.58}, "structure": {"cell": {"a": 10.538, "b": 3.7, "c": 6.096, "beta": 104.9}, "sites": [["Fe", "2a", 0, 0, 0], ["C", "4i", 0.2387, 0, 0.7837], ["N", "4i", 0.1373, 0, 0.8283], ["S", "4i", 0.3826, 0, 0.7266]], "relaxed_in": "r²SCAN+rVV10", "starting_structure": "a measured one from the Crystallography Open Database"}, "ground_state": {"method": "r²SCAN+rVV10", "program": "dft", "energy_above_hull_meV_per_atom": 365, "magnetic_order": "antiferromagnetic"}, "notes_on_the_results": {"notes": ["The gap of these bands, 0.78 eV, is well under HSE06's, 2.92, but HSE06 can overstate the gaps of such compounds, so either may be the nearer.", "The magnetic cell is twice as large as the crystal's primitive cell. That folds the bands, so the next band can be the same one, brought from another wavevector.", "The remaining notes are on the crystal's structure and ground state.", "In its magnetic order, a distortion shifts atoms by up to 0.01 Å, which is averaged out in the structure that is given."]}, "run_times": {"this_property": ["r²SCAN+rVV10 single point with band energies, 5 runs (14 atoms, 200 k-points, spin-polarised): from 23 s (bands at 263 k-points) to 46 s (bands at 306 k-points) on 16 vCPUs (AMD EPYC), summing to 2.8 min.", "BoltzTraP2, band interpolation and Boltzmann transport (14 atoms, 6 bands, 657 irreducible k-points): 10 s on 4 vCPUs (AMD EPYC).", "Together these used 46 vCPU-minutes."]}}